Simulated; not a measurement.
{"formula": "Ba2SrSc2O6", "space_group": "I4/mmm", "property": "orbital make-up of the electronic states", "method": {"name": "r²SCAN, with Löwdin's projections of the states", "program": "our DFT code", "known_error": "In our tests on 61 crystals, our DFT code and VASP agreed within 0.05 eV on a centre and 1 point on a share nine times in ten, but another choice of orbitals often changes a share by 10 to 60% of itself, and typically moves a centre by 0.1 eV, or by 0.3 for an early metal's d and 0.7 for a metal's p."}, "notes": ["Our DFT code projects the states on free atoms' orbitals, made orthogonal by Löwdin's method, and our own script averages over energy, so counts and shares are approximate.", "A shell's centre is the mean energy of the middle 80% of its filled states, over all its element's atoms, and its marks are the means around their 10% and 90% points. Its count includes its share of the bonds, so a formally empty shell has one too.", "What a shell has below the lowest energy that is counted, as in the 2s bands of N, O and F, is left out, so its count can be short.", "Energies are from the valence-band top, and states are counted down to −12 eV, or −17 for Ba 5p. A shell may have gaps between its marks, so its centre is a mean and needn't be a level. Weight in a distant band can pull a mark far out, and the centre too.", "The shares of the highest filled and the lowest empty state are means over any states that are degenerate with them. Those within 0.3 eV can differ, since a flatter band nearby can outweigh that state.", "The rest of the states lies in shells that aren't named, such as most elements' outer s, or in no orbital, as between the atoms. Most metals' empty p shells aren't projected on, so their neighbours' counts and shares take in part of that weight.", "The empty d shells of Ba and Sr are projected on for the shares, and not for the counts.", "The d shells of Ba, Sr and Sc are wide enough to take in part of the neighbours' states, so their weight in the filled states can be too high.", "These states are calculated without spin–orbit coupling, which would split Ba 5p.", "The remaining notes are on the crystal's structure and ground state.", "The gap in r²SCAN is typically 20 to 30% too narrow, by our tests."], "values": {"filled_shells": {"Ba 5p": {"electrons_per_atom": 5.9, "centre_eV": -11.23, "lower_mark_eV": -11.5, "upper_mark_eV": -10.7}, "Sc 3d": {"electrons_per_atom": 1.3, "centre_eV": -2.23, "lower_mark_eV": -3.3, "upper_mark_eV": -1.4}, "O 2p": {"electrons_per_atom": 5.2, "centre_eV": -1.76, "lower_mark_eV": -2.8, "upper_mark_eV": -0.8}}, "shares_within_0.3_eV_of_the_valence_band_top_percent": {"O 2p": 96, "Sr 4d": 2, "Ba 5d": 1, "the rest": 1}, "shares_within_0.3_eV_of_the_conduction_band_bottom_percent": {"Sr 4d": 46, "Sc 3d": 36, "O 2p": 9, "Ba 5d": 4, "the rest": 6}, "shares_of_the_highest_filled_state_percent": {"O 2p": 98, "Ba 5d": 1, "the rest": 1}, "shares_of_the_lowest_empty_state_percent": {"Sr 4d": 49, "Sc 3d": 34, "O 2p": 8, "Ba 5d": 4, "the rest": 5}}, "structure": {"cell": {"a": 4.109, "c": 20.813}, "sites": [["Ba", "4e", 0, 0, 0.1801], ["Sr", "2a", 0, 0, 0], ["Sc", "4e", 0, 0, 0.4031], ["O", "4e", 0, 0, 0.3082], ["O", "8g", 0, 0.5, 0.079]], "relaxed_in": "r²SCAN", "starting_structure": "a calculated one from the Open Quantum Materials Database"}, "ground_state": {"method": "r²SCAN", "program": "our DFT code", "energy_above_hull_meV_per_atom": 0, "magnetic_order": "none"}, "notes_on_the_results": {"notes": ["The highest energy at which Ba 5p holds most of the states is −10.91 eV, and the next band begins 7.35 eV above that."]}, "run_times": {"this_property": ["Our DFT code, r²SCAN single point with density of states, 2 runs (11 atoms, 6×6×6 k-mesh, 14×14×14 k-mesh for the density of states): 17 to 32 s each on 16 vCPUs (AMD EPYC).", "Of these, the runs added for the analysis of the shells (methods run: r²SCAN) used 8.5 vCPU-minutes.", "Of these, the runs added for the analysis of the band edges (methods run: r²SCAN) used 4.5 vCPU-minutes.", "A calculation may also rest on runs that weren't added for it."]}}